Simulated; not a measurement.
{"formula": "Tl3Y2ScTe6", "space_group": "C2/m", "property": "relaxed structure and formation energy", "method": {"name": "r²SCAN+rVV10", "program": "our DFT code"}, "notes": ["A learned potential took the relaxation's first steps, and DFT finished it. No distortion of lower symmetry was looked for, except any that an order of spins or orbitals brings, so the crystal may be unstable against one.", "The values with spin–orbit coupling rest on a further run, with no atom moved. All the others leave it out. In our tests on six compounds, our DFT code and VASP differed by 0.01 eV per atom on average in the coupling's effect on the formation energy.", "The hull is built from a list of measured and predicted phases of these elements, in the same method. Most of those were relaxed by a learned potential and then loosely by DFT, which in a few left the potential's cell as it was.", "In our tests the cohesive energies of 22 transition metals missed by 0.4 eV per atom on average, and a compound carries its elements' errors in proportion.", "Without spin–orbit coupling, which lowers free atoms of Tl, Pb, Bi and Po, the cohesive energy is too high.", "A label such as Tl1 counts that element's sites, in the structure's order.", "Our list of phases has no other structure of this formula, so none was compared.", "Without spin–orbit coupling, a narrow gap in r²SCAN+rVV10 of a compound of Sb, Te, Hg or Tl can be too wide as well as too narrow.", "With spin–orbit coupling a gap in r²SCAN+rVV10 is usually too narrow, so it needn't be nearer the real one than the gap without."], "caution": "Some of these results are doubtful; see the notes after them.", "values": {"formation_energy_eV_per_atom": -1.184, "energy_above_hull_meV_per_atom": 5, "cohesive_energy_eV_per_atom": 4.1, "band_gap_eV": 0.56, "gap_is_direct": false, "least_direct_gap_eV": 1.0, "density_g_per_cm3": 6.69, "volume_Å3_per_atom": 33.12, "magnetic_order": "none", "formation_energy_with_spin_orbit_eV_per_atom": -1.145, "band_gap_with_spin_orbit_eV": 0.44, "least_direct_gap_with_spin_orbit_eV": 0.82, "dimensions_of_bonding": 3, "is_polar": false, "nearest_neighbours_Å": {"Sc–Te": 2.96, "Y–Te": 3.07, "Tl–Te": 3.4}, "neighbours": {"Tl1": "6 Te (4 at 3.40 and 2 at 3.47 Å) [TlTe₆ octahedron, angles 76 to 104°]", "Tl2": "6 Te (2 at 3.40, 2 at 3.42 and 2 at 3.46 Å) [TlTe₆ octahedron, angles 76 to 102°]", "Y": "6 Te (2 at 3.07 and 4 at 3.08 Å) [YTe₆ octahedron, angles 85 to 92°]", "Sc": "6 Te (4 at 2.96 and 2 at 2.98 Å) [ScTe₆ octahedron]", "Te1": "1 Sc at 2.98 Å, 2 Y at 3.08 Å and 3 Tl (2 at 3.42 and 1 at 3.47 Å)", "Te2": "1 Sc at 2.96 Å, 2 Y at 3.07 and 3.08 Å and 3 Tl (2 at 3.40 and 1 at 3.46 Å)"}, "lowest_mixture_of_other_formulas": [{"formula": "TlYTe2", "space_group": "R-3m", "share_of_atoms": 0.667, "formation_energy_eV_per_atom": -1.244, "structure_is_from": "the Materials Project"}, {"formula": "TlScTe2", "space_group": "R-3m", "share_of_atoms": 0.333, "formation_energy_eV_per_atom": -1.079, "structure_is_from": "the Materials Project"}], "energy_above_that_mixture_meV_per_atom": 5}, "structure": {"cell": {"a": 7.544, "b": 13.057, "c": 8.451, "beta": 107.3}, "sites": [["Tl", "2a", 0, 0, 0], ["Tl", "4g", 0, 0.3286, 0], ["Y", "4h", 0, 0.166, 0.5], ["Sc", "2d", 0, 0.5, 0.5], ["Te", "4i", 0.2499, 0, 0.7148], ["Te", "8j", 0.2309, 0.3392, 0.7106]], "relaxed_in": "r²SCAN+rVV10", "before_relaxation": {"source": "a calculated one from the Alexandria database", "space_group": "C2/m", "cell": {"a": 7.608, "b": 13.17, "c": 8.552, "beta": 107.25}, "sites": [["Tl", "2a", 0, 0, 0], ["Tl", "4g", 0, 0.3289, 0], ["Y", "4h", 0, 0.166, 0.5], ["Sc", "2d", 0, 0.5, 0.5], ["Te", "4i", 0.2494, 0, 0.7123], ["Te", "8j", 0.2301, 0.3392, 0.7087]]}}, "notes_on_the_results": {"notes": ["With a gap as narrow as this crystal's, r²SCAN+rVV10 can put the wrong valley lowest, as it does in Ge.", "Through its 6 Te, each Tl shares edges with 6 Tl, 4 Y and 2 Sc, and corners with 4 Y and 2 Sc. Through its 6 Te, Y shares edges with 6 Tl, 3 Y and 3 Sc, and corners with 6 Tl. Through its 6 Te, Sc shares edges with 6 Tl and 6 Y, and corners with 6 Tl.", "The formation energy is relative to hcp Tl, hcp Y (ferromagnetic in r²SCAN+rVV10, unlike the real metal; the moments lower that metal by about 40 meV per Y atom), hcp Sc (ferromagnetic in r²SCAN+rVV10, unlike the real metal; the moments lower that metal by about 40 meV per Sc atom) and trigonal Te.", "No moments survive from a start with parallel spins.", "The band gap is indirect, from the zone-boundary point k = (0, 0, 0.5) to the zone-boundary point k = (0.5, 0.5, −0.5). The least direct gap lies at the zone-boundary point k = (0, 0, 0.5). Here k is in the reciprocal axes of the conventional cell."], "on_the_method": {"known_error": "On compounds with a large volume per atom in our tests, it missed measured formation enthalpies by 0.06 eV per atom and volumes by 1.7% on average. Its competing phases and elements may have used any of our builds. Put on one zero, their energies agreed within 0.13 meV per atom in nine of ten, but about one magnetic run in fifty ended in another state."}}, "run_times": {"relaxation_and_ground_state": ["The learned potential PET-MAD, first guess at the structure, which DFT may not use (12 atoms): 11 s on 4 vCPUs (Intel Xeon).", "Our DFT code, r²SCAN+rVV10 single point, 2 runs (12 atoms): 26 s (32 k-points) and 31 s (3×3×3 k-mesh, spin-polarised) on 4 vCPUs (Intel Xeon).", "Our DFT code, r²SCAN+rVV10 relaxation, 2 runs (12 atoms): 9 s (3×3×3 k-mesh, 5 steps) and 16 s (100 k-points, 2 steps) on 16 vCPUs (Intel Xeon).", "Our DFT code, r²SCAN+rVV10 single point with band energies, 3 runs (12 atoms, 63 k-points): from 12 s (bands at 27 k-points) to 35 s (bands at 119 k-points) on 16 vCPUs (Intel Xeon), summing to 72 s.", "Our DFT code, r²SCAN+rVV10+SOC single point with band energies, 2 runs (12 atoms, 32 k-points): 29 s (bands at 11 k-points) and 40 s (with a search for the band edges over many further k-points) on 16 vCPUs (Intel Xeon).", "Together these used 49 vCPU-minutes."]}}